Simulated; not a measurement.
{"formula": "Gd4U2O11", "space_group": "C2", "property": "relaxed structure and formation energy", "method": {"name": "r²SCAN+U (U = 1 eV on uranium)", "program": "dft", "known_error": "On oxides and halides of Ce and uranium in our tests, it missed measured formation enthalpies by 0.04 eV per atom on average."}, "notes": ["A learned potential took the relaxation's first steps, and DFT finished it. No distortion of lower symmetry was looked for, except any that an order of spins or orbitals brings, so the crystal may be unstable against one.", "The values with spin–orbit coupling rest on a further run, with no atom moved and the spins started along c. All the others leave it out.", "The hull is built from a list of measured and predicted phases of these elements, in the same method. Most of those were relaxed by a learned potential and then loosely by DFT, which in a few left the potential's cell as it was.", "The energies of the metals with a U, and of O₂, F₂ and Cl₂, each have a shift that is fitted to measured formation enthalpies.", "A label such as Gd1 counts that element's sites, in the structure's order.", "Our list of phases has no other structure of this formula, so none was compared.", "The moments on uranium are the spins alone, without the orbital moment, which opposes the spin and is usually as large or larger. The real moments on uranium, and their order, may be quite different, or they may vanish.", "Uranium has no stable isotope, so this crystal is radioactive.", "The formation energy isn't corrected for spin–orbit coupling.", "In our tests on UO₂, CeO₂ and CeF₃, the gap in r²SCAN+U was about 1 to 3 eV too narrow (against the measured gaps in Chen and Kaltsoyannis, J. Phys. Chem. C 126, 11426, 2022; Lukens et al., Chemical Science, 2023; and Itoh et al., Journal of Luminescence, 2009).", "With spin–orbit coupling a gap in r²SCAN+U is usually too narrow, so it needn't be nearer the real one than the gap without.", "r²SCAN+U can choose the wrong magnetic order, or give one to a crystal that really has none."], "caution": "Some of these results are doubtful; see the notes after them.", "values": {"formation_energy_eV_per_atom": -3.722, "energy_above_hull_meV_per_atom": 50, "band_gap_eV": 1.68, "gap_is_direct": true, "least_direct_gap_eV": 1.68, "density_g_per_cm3": 8.88, "volume_Å3_per_atom": 14.09, "magnetic_order": "ferrimagnetic", "kind_of_order_is_decided_in_this_method": false, "net_moment_μB_per_formula_unit": 2.0, "band_gap_with_spin_orbit_eV": 1.4, "dimensions_of_bonding": 3, "is_polar": true, "nearest_neighbours_Å": {"U–O": 2.15, "Gd–O": 2.27}, "neighbours": {"Gd1 and Gd2": "7 O at 2.27 to 2.47 Å", "U": "7 O at 2.15 to 2.42 Å [1 more O at 2.95 Å]", "O1, O2 and O7": "2 U at 2.18 to 2.31 Å and 2 Gd at 2.27 to 2.47 Å", "O3": "4 Gd (2 at 2.31 and 2 at 2.42 Å)", "O4": "1 U at 2.15 Å and 2 Gd at 2.31 and 2.37 Å", "O5": "3 Gd (1 at 2.29 and 2 at 2.32 Å) and 1 U at 2.42 Å", "O6": "1 U at 2.15 Å and 3 Gd (1 at 2.38, 1 at 2.39 and 1 at 2.42 Å)"}, "shortest_distances_of_other_pairs_Å": {"Gd–Gd": 3.6, "Gd–U": 3.7, "U–U": 3.73}, "lowest_mixture_of_other_formulas": [{"formula": "Gd3UO7", "space_group": "P-1", "share_of_atoms": 0.647, "formation_energy_eV_per_atom": -3.787, "structure_is_by_analogy": true}, {"formula": "GdUO4", "space_group": "R-3m", "share_of_atoms": 0.353, "formation_energy_eV_per_atom": -3.747, "structure_is_by_analogy": true}], "energy_above_that_mixture_meV_per_atom": 50}, "structure": {"cell": {"a": 12.389, "b": 5.431, "c": 7.476, "beta": 107.76}, "sites": [["Gd", "4c", 0.003, 0, 0.242], ["Gd", "4c", 0.1788, 0.4498, 0.5842], ["U", "4c", 0.1578, 0.4948, 0.0708], ["O", "2a", 0, 0.2671, 0], ["O", "2a", 0, 0.7435, 0], ["O", "2b", 0, 0.2298, 0.5], ["O", "4c", 0.1364, 0.6876, 0.8108], ["O", "4c", 0.1552, 0.7327, 0.3435], ["O", "4c", 0.173, 0.2457, 0.3005], ["O", "4c", 0.1843, 0.2037, 0.8626]], "relaxed_in": "r²SCAN+U (U = 1 eV on uranium)", "before_relaxation": {"source": "a guess, made by putting other elements into another crystal's structure, and relaxing or resizing it with learned potentials", "space_group": "C2", "cell": {"a": 12.367, "b": 5.43, "c": 7.486, "beta": 107.71}, "sites": [["Gd", "4c", 0.0024, 0, 0.242], ["Gd", "4c", 0.1785, 0.448, 0.5844], ["U", "4c", 0.1574, 0.496, 0.0715], ["O", "2a", 0, 0.2688, 0], ["O", "2a", 0, 0.7429, 0], ["O", "2b", 0, 0.2282, 0.5], ["O", "4c", 0.1341, 0.6846, 0.8084], ["O", "4c", 0.1545, 0.7306, 0.3445], ["O", "4c", 0.1733, 0.2447, 0.2993], ["O", "4c", 0.1852, 0.2028, 0.8632]]}}, "notes_on_the_results": {"notes": ["Through its 7 O, Gd1 shares edges with 4 Gd and 4 U, and corners with 3 Gd and 1 U. Through its 7 O, Gd2 shares edges with 5 Gd and 3 U, and corners with 3 Gd and 1 U. Through its 7 O, U shares edges with 7 Gd and 1 U, and corners with 2 Gd and 2 U.", "The formation energy is relative to ferromagnetic hcp Gd, uranium's fitted energy and O₂'s fitted energy.", "The relaxed crystal is itself among the listed phases, one built by analogy with a form of Sm₄U₂O₁₁.", "The magnetic order is undecided, since the lowest states are too close to rank with confidence.", "Occupations of the f shells' natural orbitals, out of 1 for each spin, with U = 1 eV on uranium: U, majority 0.99, 0.27, 0.21, 0.13, 0.09, 0.08, 0.07 and minority 0.21, 0.14, 0.11, 0.08 × 2, 0.07, 0.04. These 5f orbitals are found without spin–orbit coupling, which would mix them, so the real states are combinations of them.", "The electrons with a U may settle in several states, and this is the lowest that a search found in this cell.", "The band gap is direct, at the zone-boundary point k = (1, 0, −0.5). Both edges of the gap belong to the majority spin. Here k is in the reciprocal axes of the conventional cell."]}, "run_times": {"relaxation_and_ground_state": ["The learned potential PET-OMat, first guess at the structure, which DFT may not use (17 atoms): 11 s on 4 vCPUs (AMD EPYC).", "r²SCAN+U single point, 25 runs (17 atoms, spin-polarised): from 77 s to 3.5 min (both of those: 36 k-points, light settings) on 4 vCPUs (Intel Xeon), summing to 58 min.", "r²SCAN+U single point, 27 runs (spin-polarised): from 27 s (34 atoms, 25 k-points, light settings) to 4.8 min (34 atoms, 100 k-points) on 16 vCPUs, summing to 36 min.", "r²SCAN+U search for the lowest filling of the orbitals, 2 runs (17 atoms, 15 k-points, spin-polarised, light settings): 55 s to 3.8 min each on 4 vCPUs (Intel Xeon).", "r²SCAN+U relaxation (17 atoms, 36 k-points, spin-polarised, 9 steps): 2.4 min on 16 vCPUs (Intel Xeon).", "r²SCAN+U single point with band energies, 2 runs (17 atoms, 200 k-points, spin-polarised): 3.4 min (bands at 11 k-points) and 4.9 min (bands at 88 k-points) on 16 vCPUs (Intel Xeon).", "r²SCAN+U single point with band energies (17 atoms, 30 k-points, bands at 16 k-points, spin-polarised): 3.0 min on 4 vCPUs (Intel Xeon).", "r²SCAN+U+SOC single point with band energies, 2 runs (17 atoms, 30 k-points): 5.4 min (bands at 16 k-points) and 27 min (with a search for the band edges over many further k-points) on 16 vCPUs (Intel Xeon).", "Together these used 25 vCPU-hours."]}}